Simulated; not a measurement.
{"series": "on bare W(110): ZnEt₂ loses one Et after another, the first as it arrives from the gas", "what_changes": "the number of ligands already lost", "about": "These values are gathered from the members' own records, and the series may have further members that aren't given here. A pair of members is compared in the methods that have both. The methods disagree on it if two put it in opposite orders, each by more than any stated margin, and it's otherwise too close to tell if one is within that margin. Signs are counted likewise. A percentage is null where the mean size is within the margin. Agreement between methods doesn't show that they're right.", "quantities": [{"quantity": "the reaction energy, in eV", "methods_and_checks": [{"for": ["0"], "about": "Plane-wave PAW DFT on slabs in the DFT code, with no zero-point terms. A learned potential proposed the structures, r²SCAN+rVV10 converged them, and any other method is a single point on those. This sort of step missed our check against measurements. Against 10 barriers from the gas to the dissociation of H₂, CH₄ and NH₃ on elemental metals, derived from experiments, r²SCAN+rVV10 was off by 0.34 eV on average (55% of their mean size), and too low in 9. Of 24 differences over 0.3 eV between those cases, r²SCAN+rVV10 had the right sign in 24, and was off by 0.26 eV (35%) on average. Most of the references are for a rigid face, where ours relaxes. That of H₂ on Ru is on the way in from the gas, where ours is a later saddle. No precursor was checked. RPBE has no dispersion term, so can put a state that dispersion binds, as it does a large adsorbed molecule, far too high. The methods' agreement is therefore also counted without it."}, {"for": ["1"], "about": "Plane-wave PAW DFT on slabs in the DFT code, with no zero-point terms. A learned potential proposed the structures, r²SCAN+rVV10 converged them, and any other method is a single point on those. This sort of step hasn't been checked against measurements. Where 17 of our saddles' energies from the gas were set against experiments, mostly for small molecules on silicon and metals, r²SCAN+rVV10 was off by 0.38 eV on average (70% of their mean size), and too low in 16. On the same structures the error was 0.30 eV (55%) in rev-vdW-DF2, 0.28 eV (51%) in RPBE. RPBE has no dispersion term, so can put a state that dispersion binds, as it does a large adsorbed molecule, far too high. The methods' agreement is therefore also counted without it."}], "members": [{"member": "0", "r²SCAN+rVV10": -3.15, "rev-vdW-DF2": -2.66, "RPBE": -1.33}, {"member": "1", "note": "Its own record lists a doubt.", "r²SCAN+rVV10": -0.65, "rev-vdW-DF2": -0.55, "RPBE": 0.0}], "agreement": {"margin": 0.03, "all methods but RPBE": {"on_each_member's_sign": {"agree": 2, "disagree": 0}, "on_each_pair's_order": {"agree": 1, "disagree": 0}}, "all methods": {"on_each_member's_sign": {"agree": 1, "disagree": 0, "too_close_to_tell": 1}, "on_each_pair's_order": {"agree": 1, "disagree": 0}}, "rev-vdW-DF2 against r²SCAN+rVV10": {"on_each_member's_sign": {"agree": 2, "disagree": 0}, "on_each_pair's_order": {"agree": 1, "disagree": 0}, "mean_difference": 0.295, "mean_absolute_difference_as_percent_of_the_mean_size": 15.5, "mean_absolute_difference_in_changes_between_members_as_percent_of_their_mean_size": 15.6}, "RPBE against r²SCAN+rVV10": {"on_each_member's_sign": {"agree": 1, "disagree": 0, "too_close_to_tell": 1}, "on_each_pair's_order": {"agree": 1, "disagree": 0}, "mean_difference": 1.23, "mean_absolute_difference_as_percent_of_the_mean_size": 65.0, "mean_absolute_difference_in_changes_between_members_as_percent_of_their_mean_size": 46.8}}}]}